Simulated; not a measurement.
{"formula": "C13H14N4O4", "space_group": "P-1", "property": "spin–orbit splittings at the band edges", "method": {"name": "r²SCAN with spin–orbit coupling", "program": "dft", "known_error": "In our tests on 11 semiconductors with no atom heavier than tellurium, r²SCAN's split-off energies were typically 5% under the measured ones (in Carrier and Wei, arXiv:cond-mat/0403409), while its gaps are usually too narrow, and its spin splittings have had only one test against measurement (Sakano et al., arXiv:1205.3005)."}, "notes": ["The bands, and so the gap, were made self-consistent with spin–orbit coupling, with no atom moved.", "The crystal has an inversion, which with time reversal keeps every level twofold, so no band's spins are split.", "Coordinates of k are in the reciprocal axes of the conventional cell."], "caution": "The crystal's structure or ground state is in some doubt; see the notes after the results.", "structure": {"cell": {"a": 6.843, "b": 7.24, "c": 12.915, "alpha": 90.9, "beta": 93.1, "gamma": 98.4}, "sites": [["C", "2i", 0.0003, 0.3605, 0.1684], ["C", "2i", 0.0902, 0.9479, 0.2405], ["C", "2i", 0.0872, 0.7345, 0.9203], ["C", "2i", 0.1243, 0.135, 0.4034], ["C", "2i", 0.2181, 0.0524, 0.3262], ["C", "2i", 0.1977, 0.4414, 0.1663], ["C", "2i", 0.2058, 0.3402, 0.9978], ["C", "2i", 0.2375, 0.2388, 0.4819], ["C", "2i", 0.2967, 0.8273, 0.9261], ["C", "2i", 0.3073, 0.5402, 0.2587], ["C", "2i", 0.4243, 0.072, 0.3299], ["C", "2i", 0.4429, 0.2583, 0.4879], ["C", "2i", 0.465, 0.8273, 0.5888], ["H", "2i", 0.0351, 0.8803, 0.5997], ["H", "2i", 0.083, 0.6256, 0.7638], ["H", "2i", 0.0866, 0.8416, 0.0958], ["H", "2i", 0.2072, 0.5686, 0.3177], ["H", "2i", 0.2375, 0.2706, 0.8469], ["H", "2i", 0.3022, 0.9784, 0.919], ["H", "2i", 0.3708, 0.803, 1.0005], ["H", "2i", 0.3053, 0.8123, 0.5849], ["H", "2i", 0.3777, 0.7763, 0.864], ["H", "2i", 0.3928, 0.6711, 0.2362], ["H", "2i", 0.413, 0.4545, 0.2917], ["H", "2i", 0.4429, 0.415, 0.9122], ["H", "2i", 0.4977, 0.0083, 0.2695], ["H", "2i", 0.5273, 0.3388, 0.5507], ["O", "2i", 0.0456, 0.685, 0.4499], ["O", "2i", 0.0878, 0.0994, 0.7494], ["O", "2i", 0.1837, 0.9163, 0.1585], ["O", "2i", 0.2365, 0.4348, 0.6245], ["N", "2i", 0.0159, 0.2542, 0.9949], ["N", "2i", 0.1361, 0.3357, 0.5581], ["N", "2i", 0.2996, 0.4323, 0.0817], ["N", "2i", 0.3069, 0.334, 0.9125]], "relaxed_in": "r²SCAN+rVV10", "starting_structure": "a measured one from the Crystallography Open Database"}, "values": {"r²SCAN_gap_without_the_coupling_eV": 1.66, "r²SCAN_gap_with_the_coupling_eV": 1.66, "valence_top_at": "zone-boundary point k = (0, 0.5, 0)", "conduction_bottom_at": "near k = (−0.5, 0.5, 0.46)", "valence_spin_splitting_meV": 0, "valence_spin_splitting_coefficient_α_eV_Å": 0, "conduction_spin_splitting_meV": 0, "conduction_spin_splitting_coefficient_α_eV_Å": 0}, "ground_state": {"method": "r²SCAN+rVV10", "program": "dft", "energy_above_hull_meV_per_atom": 256, "magnetic_order": "none"}, "notes_on_the_results": {"notes": ["Without the coupling, neither edge is a threefold level that lies clear of the other bands, so no split-off energy is given.", "The remaining notes are on the crystal's structure and ground state.", "Its volume ends 8% smaller than in the measured structure from which it began. The calculation leaves out thermal and zero-point expansion.", "In our tests on crystals of molecules, so narrow a gap in r²SCAN+rVV10 was typically 25 to 40% narrower than HSE06's, which may itself be too narrow."]}, "run_times": {"this_property": ["r²SCAN single point, 2 runs (70 atoms): 11 s (18 k-points) and 21 s (64 k-points) on 16 vCPUs (Intel Xeon).", "r²SCAN single point with band energies, 2 runs (70 atoms, 18 k-points): 16 s (bands at 73 k-points) and 47 s (bands at 72 k-points) on 16 vCPUs.", "r²SCAN+SOC single point with band energies (70 atoms, 18 k-points, with a search for the band edges over many further k-points): 34 s on 16 vCPUs (Intel Xeon).", "Together these used 34 vCPU-minutes."]}}